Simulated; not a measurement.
{"property": "capture of carriers at a defect's level", "host": "4H-SiC", "formula": "SiC", "space_group": "P6_3mc", "defect": "Be on a site of Si next to Ga on a site of Si", "symbol": "Be_Si–Ga_Si", "level": "(-1/-2)", "lies_on": "the hexagonal site of Si and the hexagonal site of Si", "series": ["Capture at the levels of Be_Si–Ga_Si in 4H-SiC", "Capture at the (-1/-2) level of Be_Si in 4H-SiC, alone and with a neighbouring defect", "Capture at the (-1/-2) level of Ga_Si in 4H-SiC, alone and with a neighbouring defect"], "method": "Every value is calculated by DFT, and not measured, in our plane-wave PAW DFT code. Each is under its method's name: the screened hybrid HSE06; DD-r²SCAN, which is r²SCAN with a share of 1/ε∞ = 0.151 of unscreened exact exchange; the middle-range hybrid HISS; or plain r²SCAN, whose gap is too narrow. The cell has 160 sites, on r²SCAN's lattice, with a shifted 2×2×2 k-mesh and smooth cutoffs centred on 390 eV (HSE06, DD-r²SCAN, HISS and r²SCAN). Each charge's start came from a search of many sites, shapes and spins in r²SCAN and HSE06, on an earlier build. HSE06 relaxed those starts. To find two states that a downhill path joins, one charge's structure is then given the other charge and relaxed. Each method relaxed both states at those spins, and followed each along the line through the minima, with closed shells kept unpolarised. Lower electronic states were searched for at both minima's structures, and not at the other points. The points take a looser SCF tolerance than the default, which moved a test's energy by under 0.2 meV. Where the carrier leaves its orbital on the defect, the difference of the two curves is extended as a straight line. Levels have Kumagai and Oba's correction (Phys. Rev. B 89, 195205), and count from that method's own band edges. The ions beyond the cell are added, as a second vibration that a point charge displaces, to the relaxation energies, Huang–Rhys factors, light, barriers and cross-sections. Cross-sections follow Alkauskas, Yan and Van de Walle (Phys. Rev. B 90, 075202), on each method's anharmonic curves. All take HSE06's electron–phonon coupling with the bands within 26 meV of the edge, uncorrected for the cell's charge, and a point charge's Sommerfeld factor at HSE06's harmonic mean mass. That analysis is by our own code. There is no spin–orbit coupling, dispersion term, vibrational entropy or narrowing of the gap by vibrations.", "lab_check": {"result": "This kind missed most of the marks that were set before it was compared with measurements. Only its levels passed. The figures are HSE06's, mostly for Si, Ge and GaN, and no gate oxide or silicon nitride was checked.", "levels": "Passed in HSE06 and DD-r²SCAN, and missed in the other two. 55 of 57 were found, and missed by 0.13 eV on average (10% of the gap), and by up to 0.67. DD-r²SCAN's missed by 0.13, HISS's by 0.18 and r²SCAN's by 0.28. Differences within a host missed by 0.14 eV, which is 90% of their mean size, though those over 0.2 eV had the right sign in 93% of pairs. The only three in oxides (Ga₂O₃ and ZnO) were all about 0.4 eV too shallow (34 to 71% of their depth). HSE06's gaps of GaN and AlN are 8% too narrow, and the other hybrids' 5 to 16% too wide. Oxides' gaps may be further off.", "relaxation_energies": "Missed. 20 were too large by 0.17 eV on average (53% of the measured mean), as an offset and not a factor, and the other hybrids' were larger still. In GaN about 0.07 eV of that comes from how the measured ones are defined. Changes within a host were good to 28%, and those over 0.1 eV had the right sign in 96% of pairs. Ten phonon energies were 37% too low, largely as they leave out the ions beyond the cell.", "light": "Missed. All 16 energies were too low, by 0.45 eV on average (17%; DD-r²SCAN's missed by 12% and HISS's by 11%) and by up to 1.3 in ZnO, though changes over 0.2 eV within a host all had the right sign. Ten widths in GaN were within 11% on average, but their order was unreliable.", "cross_sections": "Missed badly. 30 of 44 got a value. The 16 that release under three times their relaxation energy were off by a median factor of 10, and by up to 10⁵. The other 14 were off by a median factor of about 6,000, and by up to 10¹⁰ or more, nearly all too low, as were all 7 at attractive centres.", "barriers": "Missed. The cross-sections' own had a value for only 11, which missed by 0.02 eV on average, or as much as their size. Of the 16 classical barriers on the curves, 8 were under 0.1 eV, and the rest were 0.12 to 2.3 eV. So a high barrier or a small cross-section here doesn't show that the real capture is slow."}, "known_error": "A random sample, of 69 levels of 25 defects, was repeated in HSE06 in a cell about twice as large, at one k-point. In gaps over 2 eV the levels moved by 0.3% of the gap on average, the relaxation energies by 1.5% of their mean and the barriers by 5% of theirs. In narrower gaps those were 1.3%, 7% and 27%, the last mostly in a few cases. Cross-sections typically moved under twofold, but at worst by over 10⁵ (in Ge). By the later, fuller set of those repeats, about one in nine distances between the minima, and one in seven Huang–Rhys factors, moved by 10% or more. Searching 26 crossings in all coordinates changed their barriers by about 20% of their mean, and lowered 5 by over 0.1 eV. In a small cell, VASP's HSE06 repeated 172 sums of the two relaxation energies to 0.3% of their mean in the wider gaps, and to 0.5% in the narrower. In one more it ended in another electronic state, and was 55% higher. A barrier that rests on an extended curve is rough. Searching 61 defects again, with three times the random moves, found a lower state at 7 of their 183 stable charges (4%).", "definitions": "Q is the mass-weighted distance along the straight line from the higher charge's minimum (x = 0) to the lower's (x = 1). A charge's relaxation energy is its energy at the other's structure above its own minimum. Its phonon energy is from the cell's curvature along Q about that minimum, and its Huang–Rhys factor counts the phonons in its relaxation. A barrier on the curves is the least classical energy at which the two states meet, with the carrier at its band's edge. Tunnelling or a crossing off the line can make a real activation energy far lower, and a repulsive centre's field adds to it. Marcus's is (released − λ)²/4λ, for the mean relaxation energy λ, where the two are within twofold. A capture is inverted if it releases more than the final charge's relaxation energy. Light's energies are vertical ones, between the level and that band's edge. They're given where they lie in the gap and both charges keep the carrier on the defect, and don't show that it glows. A width is at half height, for a Gaussian. It takes one vibration along the line for all those in the cell, and so is narrower than they would give wherever soft and stiff ones both take part. A cross-section is for direct capture by many phonons alone, into one final structure, and is the coefficient over √(3kT/m), with the density-of-states mass. It leaves out capture through excited or hydrogen-like states, other vibrations, Auger capture and light, so a real one can be far larger. The carrier is taken to be in its band, though many oxides trap holes by themselves. A host's atom between the sites, with an empty site beside it, has sometimes just swung aside by about 1 Å, with its bonds whole. A small v is a vacancy.", "notes_with_values_in_HSE06_unless_they_name_another_method": ["Some of these results are doubtful; see the notes after them."], "band_gap_eV": {"HSE06": 3.14, "DD-r²SCAN": 3.5, "HISS": 3.68, "r²SCAN": 2.61}, "level_above_valence_band_eV": {"HSE06": 0.87, "DD-r²SCAN": 0.92, "HISS": 0.98, "r²SCAN": 0.63}, "distance_between_the_minima_u½Å": {"HSE06": 0.92, "DD-r²SCAN": 0.82, "HISS": 1.01, "r²SCAN": 0.51}, "longest_move_of_an_atom_Å": {"HSE06": 0.16, "DD-r²SCAN": 0.14, "HISS": 0.18, "r²SCAN": 0.07}, "part_of_each_relaxation_energy_from_ions_beyond_the_cell_eV": 0.09, "states": [{"charge": -1, "net_spin_μB": 0, "structure_in_HSE06": "One Be lies 0.32 Å from a 4-fold site of Si, with 3 C at 1.80 to 1.83 Å. One Ga lies on a 4-fold site of Si, with 4 C at 1.96 to 2.06 Å. Those two atoms are 3.29 Å apart.", "relaxation_energy_eV": {"HSE06": 0.28, "DD-r²SCAN": 0.26, "HISS": 0.38, "r²SCAN": 0.17}, "phonon_energy_meV": {"HSE06": 46, "DD-r²SCAN": 48, "HISS": 52, "r²SCAN": 53}, "Huang_Rhys_factor": {"HSE06": 4.9, "DD-r²SCAN": 4.2, "HISS": 6.3, "r²SCAN": 2.3}}, {"charge": -2, "net_spin_μB": 1, "structure_in_HSE06": "One Be lies on a 4-fold site of Si, with 4 C at 1.83 to 2.14 Å. One Ga lies on a 4-fold site of Si, with 4 C at 1.98 to 2.03 Å. Those two atoms are 3.16 Å apart.", "relaxation_energy_eV": {"HSE06": 0.34, "DD-r²SCAN": 0.31, "HISS": 0.43, "r²SCAN": 0.2}, "phonon_energy_meV": {"HSE06": 50, "DD-r²SCAN": 53, "HISS": 53, "r²SCAN": 59}, "Huang_Rhys_factor": {"HSE06": 5.8, "DD-r²SCAN": 5.0, "HISS": 7.2, "r²SCAN": 2.6}}], "electron_capture": {"reaction": "Be_Si–Ga_Si(-1) + e⁻ → Be_Si–Ga_Si(-2)", "centre": "repulsive", "energy_released_eV": {"HSE06": 2.27, "DD-r²SCAN": 2.59, "HISS": 2.7, "r²SCAN": 1.98}, "barrier_on_the_curves_eV": {"HSE06": "over 2.5", "DD-r²SCAN": "over 2.5", "HISS": "over 2.5", "r²SCAN": "over 2.5"}, "Marcus's_barrier_eV": {"HSE06": "over 2.5", "DD-r²SCAN": "over 2.5", "HISS": "over 2.5", "r²SCAN": "over 2.5"}, "emitted_light_eV": {"HSE06": 1.93, "DD-r²SCAN": 2.27, "HISS": 2.27, "r²SCAN": 1.78}, "its_width_at_0_K_eV": {"HSE06": 0.37, "DD-r²SCAN": 0.36, "HISS": 0.41, "r²SCAN": 0.31}, "absorbed_light_that_frees_the_carrier_eV": {"HSE06": 2.55, "DD-r²SCAN": 2.84, "HISS": 3.08, "r²SCAN": 2.14}, "doubts_on_the_cross_section": "In HSE06 the capture releases over three times its relaxation energy, where one vibration gives far too little, and other routes usually take over.", "direct_multiphonon_cross_section_at_300_K_cm²": {"HSE06": "under 1e-24", "DD-r²SCAN": "under 1e-24", "HISS": "under 1e-24", "r²SCAN": "under 1e-24"}, "in_HSE06": {"coupling_eV_per_u½Å": 0.0017, "coupling_taken_at": "Be_Si–Ga_Si(-2)", "Sommerfeld_factor_at_300_K": 0.014}}, "hole_capture": {"reaction": "Be_Si–Ga_Si(-2) + h⁺ → Be_Si–Ga_Si(-1)", "centre": "attractive", "energy_released_eV": {"HSE06": 0.87, "DD-r²SCAN": 0.92, "HISS": 0.98, "r²SCAN": 0.63}, "barrier_rests_on_an_extended_curve_in": "HSE06, DD-r²SCAN, HISS and r²SCAN", "barrier_on_the_curves_eV": {"HSE06": "0.3 to 0.6, by where the extension begins", "DD-r²SCAN": "0.4 to 0.8, by where the extension begins", "HISS": "0.3 to 0.5, by where the extension begins"}, "Marcus's_barrier_eV": {"HSE06": 0.25, "DD-r²SCAN": 0.35, "HISS": 0.2, "r²SCAN": 0.27}, "emitted_light_eV": {"HSE06": 0.59, "DD-r²SCAN": 0.66, "HISS": 0.6, "r²SCAN": 0.46}, "its_width_at_0_K_eV": {"HSE06": 0.31, "DD-r²SCAN": 0.3, "HISS": 0.35, "r²SCAN": 0.28}, "absorbed_light_that_frees_the_carrier_eV": {"HSE06": 1.21, "DD-r²SCAN": 1.23, "HISS": 1.41, "r²SCAN": 0.83}, "doubts_on_the_cross_section": "An attractive centre often captures much faster through its hydrogen-like states.", "direct_multiphonon_cross_section_at_300_K_cm²": {"r²SCAN": 1e-14}, "in_HSE06": {"coupling_eV_per_u½Å": 0.099, "coupling_taken_at": "Be_Si–Ga_Si(-1)", "Sommerfeld_factor_at_300_K": 27.0}}, "agreement_between_methods": {"the_level_lies": {"in the gap's lower half": "HSE06, DD-r²SCAN, HISS and r²SCAN"}, "the_electron's_capture_is": {"inverted": "HSE06, DD-r²SCAN, HISS and r²SCAN"}, "the_hole's_capture_is": {"inverted": "HSE06, DD-r²SCAN, HISS and r²SCAN"}, "range_of_λ_among_the_hybrids_as_percent_of_its_mean": 36}, "atoms_in_HSE06": {"orbital_that_takes_the_carrier": "By Löwdin's projections at x = 0.5 and one k-point, which can make like atoms differ, it has 46% on C4 (mostly p), 10% on C7 (mostly p) and 7% on C3 (mostly p), and 5% on the half of the atoms that is furthest from the defect.", "bonds_and_near_distances_that_change_most_Å_from_-1_to_-2": ["C4–Be1 2.457 → 2.140", "C2–Be1 1.798 → 1.840", "C1–Be1 1.795 → 1.835", "C3–Be1 1.829 → 1.862", "Si1–C3 1.887 → 1.861", "C7–Ga1 2.059 → 2.035"], "columns": "atom | place at x = 0, in Å from the defect's middle | move to x = 1, in Å | moments at x = 0 and 1, in μB | Bader charges likewise", "nearest_atoms": ["Be1 | 0.87 -1.40 0.04 | -0.13 0.07 -0.05 | 0.00 0.06 | 1.65 1.65", "Ga1 | -0.87 1.40 -0.04 | -0.02 -0.02 -0.02 | 0.00 0.04 | 1.32 1.33", "C1 | 2.14 -0.37 -0.71 | 0.01 0.00 0.00 | 0.00 0.02 | -2.88 -2.88", "C2 | 0.61 -1.27 1.82 | -0.01 0.00 0.01 | 0.00 0.02 | -2.88 -2.88", "C3 | 0.57 -3.03 -0.72 | 0.01 -0.01 0.00 | 0.00 0.07 | -2.81 -2.84", "C4 | -1.17 -0.36 -0.85 | 0.13 -0.09 0.05 | 0.00 0.45 | -1.85 -2.16", "C5 | 0.70 2.34 -0.75 | 0.00 0.00 0.00 | 0.00 0.00 | -2.63 -2.65", "C6 | -0.93 1.39 1.93 | 0.00 0.00 0.00 | 0.00 0.00 | -2.63 -2.65", "C7 | -2.57 2.32 -0.76 | 0.01 0.00 0.01 | 0.00 0.06 | -2.52 -2.63", "Si1 | 2.12 -3.90 -0.09 | -0.01 0.00 -0.01 | 0.00 0.02 | 2.83 2.84", "Si2 | -0.93 -0.41 -2.67 | 0.00 0.00 0.05 | 0.00 0.04 | 2.88 2.88"]}, "curves_in_HSE06": {"columns": "x | Q in u½Å | the cell's energy in eV above its own minimum, of Be_Si–Ga_Si(-1) | of Be_Si–Ga_Si(-2). Brackets mark a point that the curve leaves out, as one charge's electrons are changing their state there or before it, and a dash one that wasn't obtained.", "points": ["-3.02 | -2.79 | 2.608 | 4.300", "-2.27 | -2.10 | 1.415 | 2.820", "-1.55 | -1.43 | 0.624 | 1.690", "-0.82 | -0.76 | 0.162 | 0.845", "0.00 | 0.00 | 0.000 | 0.252", "0.25 | 0.23 | 0.013 | 0.142", "0.50 | 0.46 | 0.052 | 0.063", "0.75 | 0.69 | 0.112 | 0.016", "1.00 | 0.92 | 0.191 | 0.000", "1.75 | 1.61 | (0.488) | 0.130", "2.66 | 2.45 | (0.977) | 0.665", "3.17 | 2.93 | – | 1.662", "3.45 | 3.19 | – | 2.671"]}, "host_crystal": {"primitive_cell_Å": ["3.0779 0.0000 0.0000", "-1.5390 2.6655 0.0000", "0.0000 0.0000 10.0772"], "supercell_matrix": [[0, 4, 0], [2, -1, -1], [-5, -2, 0]], "nearest_image_Å": 12.3, "means_over_directions_in_r²SCAN": {"optical_permittivity": 6.64, "static_permittivity": 10.0, "mean_longitudinal_optical_phonon_meV": 121}, "masses_of_one_band_and_valley_in_HSE06": {"electron": {"density_of_states": 0.35, "harmonic_mean": 0.34}, "hole": {"density_of_states": 1.6, "harmonic_mean": 0.68}}}, "notes_on_the_results": {"notes_with_values_in_HSE06_unless_they_name_another_method": ["This Be_Si–Ga_Si(-1) lies 0.06 eV above the lowest that was found at that charge. The level between the two charges' lowest states is at 0.93 eV from the valence band's edge.", "In the search for starts Be_Si–Ga_Si(-1) had another spin within 0.1 eV, so its spin is undecided.", "In the search for starts this pair at -2 lay above its separated parts at every Fermi level, so there it isn't bound, and would last only while they can't move.", "In HSE06, DD-r²SCAN and HISS the range of the hole's barrier includes an extension from a point at which two orbitals seem to mix, which tends to be too high."]}, "run_times": ["HSE06 relaxation and search for lower electronic states in our DFT code, 3 runs (160 atoms): 26 to 66 s each on one H100.", "HSE06 in our DFT code: both charges' relaxations, the points of both curves, and the searches for lower electronic states (160 atoms): 243 s on one H100.", "HSE06 relaxation of the perfect supercell, and band edges in the primitive cell, in our DFT code (160 atoms): 12 s on one H200.", "HSE06 electron–phonon couplings with the band edges in our DFT code (160 atoms): 99 s on one H100.", "DD-r²SCAN in our DFT code: both charges' relaxations, the points of both curves, and the searches for lower electronic states (160 atoms): 246 s on one H100.", "DD-r²SCAN relaxation of the perfect supercell, and band edges in the primitive cell, in our DFT code (160 atoms): 15 s on one H100.", "HISS in our DFT code: both charges' relaxations, the points of both curves, and the searches for lower electronic states (160 atoms): 268 s on one H100.", "HISS relaxation of the perfect supercell, and band edges in the primitive cell, in our DFT code (160 atoms): 33 s on one H200.", "r²SCAN in our DFT code: both charges' relaxations, the points of both curves, and the searches for lower electronic states (160 atoms): 1,194 s on 32 vCPUs (AMD EPYC 9755).", "r²SCAN relaxation of the perfect supercell, and band edges in the primitive cell, in our DFT code (160 atoms): 17 s on 32 vCPUs (AMD EPYC)."]}